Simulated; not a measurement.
{"formula": "InPuSn2Cl8", "space_group": "P-1", "property": "effective masses", "method": {"name": "r²SCAN+rVV10 without spin–orbit coupling or phonons, as the bare bands' conductivity masses, averaged over each edge's carriers at 300 K", "program": "The DFT code and BoltzTraP2 26.3.1"}, "notes": ["A carrier's mass is the harmonic mean over directions.", "The distance to the next band is the least at one k-point, among the states within 0.1 eV of the edge.", "A density-of-states mass is that of one band with both spins which would hold as many carriers.", "The moments are held in their order, which a real crystal may have lost at 300 K. Another order, even of nearly the same energy, can halve or double a heavy mass.", "Values are capped at 50 mₑ. A heavier mass is only rough, and the interpolation's noise can make it far too light.", "In reality an actinide's 5f bands are much changed by spin–orbit coupling and by correlation, which are left out, so the figures for any edge that is made of them are only a rough guide.", "Coordinates of k are in the reciprocal axes of the conventional cell.", "The remaining notes are on the crystal's structure and ground state.", "A partly filled 5f shell has several states in r²SCAN, and a calculation can end in one that is up to 0.1 eV per atom above the lowest, with another gap and another ranking of the magnetic orders.", "r²SCAN puts the filled 5f levels of plutonium too high and the empty ones too low, so the real gap may be much wider than r²SCAN's, as it was by 1.5 to 2 eV in our tests of three dioxides.", "With spin–orbit coupling a gap in r²SCAN+rVV10 is usually too narrow, so it needn't be nearer the real one than the gap without.", "r²SCAN+rVV10 can choose the wrong magnetic order, or give one to a crystal that really has none."], "caution": "Some of these results are doubtful; see the notes after them.", "structure": {"cell": {"a": 5.947, "b": 6.632, "c": 9.246, "alpha": 84.4, "beta": 86.32, "gamma": 90.47}, "sites": [["In", "1a", 0, 0, 0], ["Pu", "1b", 0, 0, 0.5], ["Sn", "2i", 0.5354, 0.5125, 0.2405], ["Cl", "2i", 0.2254, 0.8307, 0.2775], ["Cl", "2i", 0.2672, 0.87, 0.7186], ["Cl", "2i", 0.261, 0.3458, 0.4635], ["Cl", "2i", 0.2541, 0.3809, 0.0771]], "relaxed_in": "r²SCAN+rVV10", "starting_structure": "a calculated one from the Alexandria database"}, "values": {"electron_mass_mₑ": 16, "electron_masses_by_direction_mₑ": {"at 2° from [1−10]": 6.4, "at 9° from [110]": 33, "normal to the ab plane": "over 50"}, "electron_density_of_states_mass_mₑ": 11, "effective_density_of_conduction_states_at_300_K_per_cm3": 8.7e+20, "conduction_bottom_at": "zone-boundary point k = (0.5, 0.5, 0.5)", "distance_to_the_next_conduction_band_of_its_spin_eV": 0.0, "distance_to_the_conduction_bottom_of_the_other_spin_eV": 1.33, "hole_mass_mₑ": "over 50", "hole_masses_by_direction_mₑ": {"at 7° from the normal to the bc plane": "over 50", "at 5° from b": "over 50", "at 10° from the normal to the ab plane": "over 50"}, "hole_density_of_states_mass_mₑ": 19, "effective_density_of_valence_states_at_300_K_per_cm3": 2.1e+21, "valence_top_at": "Γ", "distance_to_the_next_valence_band_of_its_spin_eV": 0.16, "distance_to_the_valence_top_of_the_other_spin_eV": 0.65}, "ground_state": {"method": "r²SCAN+rVV10", "program": "dft", "energy_above_hull_meV_per_atom": 79, "magnetic_order": "ferromagnetic", "kind_of_order_is_decided_in_this_method": false}, "notes_on_the_results": {"notes": ["Electrons, whose edge lies at the zone-boundary point k = (0.5, 0.5, 0.5): 6.41 mₑ at 2° from [1−10], 33.4 at 9° from [110] and 260 normal to the ab plane, with a harmonic mean of 15.8. Their density-of-states mass, that of one band with both spins which would hold as many carriers as all their valleys do, is 10.6 mₑ. At the edge's own wavevector, the next band of its spin lies 0.07 eV higher. Among the states within 0.1 eV of the edge, that vertical distance falls to zero. The other spin's edge lies about 1.33 eV higher.", "The valence band comes within 0.02 eV of its top at the zone-boundary point k = (0.5, 0.5, 0.5) too.", "Holes, whose edge lies at Γ: 1400 mₑ at 7° from the normal to the bc plane, 2700 at 5° from b and 3700 at 10° from the normal to the ab plane, with a harmonic mean of 2200. Their band comes within 0.02 eV of that edge at the zone-boundary point k = (0.5, 0.5, 0.5), where the gap counts as direct. Their density-of-states mass, that of one band with both spins which would hold as many carriers as all their valleys do, is 19.2 mₑ. At the edge's own wavevector, the next band of its spin lies 0.19 eV lower. Among the states within 0.1 eV of the edge, that vertical distance falls to about 0.16 eV. The other spin's edge lies about 0.65 eV lower.", "HSE06 puts the valence top at zone-boundary point k = (0, 0, 0.5), so the holes' masses may differ from these.", "The gap of these bands, 1.07 eV, is well under HSE06's, 2.83, so their edges may be other states than the real ones, or have other shapes.", "A check of the slopes at some points suggests that the interpolation makes the electrons about 11% too heavy.", "The remaining notes are on the crystal's structure and ground state.", "The ground state's moments on plutonium are the spins alone, without the orbital moments that spin–orbit coupling brings. The real moments on plutonium, and their order, may be quite different, or they may vanish.", "The magnetic order is undecided, since the lowest states are too close to rank with confidence."], "on_the_method": {"known_error": "We have no test on magnets or on bands as narrow as its electrons' and holes', whose masses depend strongly on the functional, and whose real carriers often hop as small polarons."}}, "run_times": {"this_property": ["r²SCAN+rVV10 single point with band energies, 5 runs (12 atoms, 112 k-points, spin-polarised): from 2.2 min (bands at 1 k-point) to 4.7 min (bands at 320 k-points) on 16 vCPUs (Intel Xeon), summing to 17 min.", "BoltzTraP2, band interpolation and Boltzmann transport (12 atoms, 6 bands, 336 irreducible k-points): 3 s on 4 vCPUs (Intel Xeon).", "Together these used 4.5 vCPU-hours."]}}